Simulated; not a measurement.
{"formula": "BaCaMg2", "space_group": "P4/mmm", "property": "Bader charges", "method": {"name": "r²SCAN, with Bader's analysis of the density", "program": "our DFT code", "known_error": "In our tests on over 100 crystals, our DFT code's and VASP's mean charges of an element differed by 0.01 e in the median, and by about 0.3 e at most, in perchlorates, where our DFT code's match a calculation with all the electrons."}, "notes": ["A Bader charge is not an oxidation state: in a salt it's usually smaller, and in an alloy it also counts how the atoms share the space.", "Our own script averages the atoms' charges, and gives any maximum of the density on a bond between two like atoms of a non-metal or metalloid to those atoms.", "Electrons between the atoms, as in an electride, count as an atom's unless the density has a maximum there."], "structure": {"cell": {"a": 4.174, "c": 8.354}, "sites": [["Ba", "1a", 0, 0, 0], ["Ca", "1b", 0, 0, 0.5], ["Mg", "2h", 0.5, 0.5, 0.2886]], "relaxed_in": "r²SCAN", "starting_structure": "a calculated one from the Alexandria database"}, "values": {"mean_charges_e": {"Ba": 0.89, "Ca": 1.19, "Mg": -1.04}, "mean_basin_volumes_Å3": {"Ba": 36.0, "Ca": 19.0, "Mg": 45.2}}, "ground_state": {"method": "r²SCAN", "program": "our DFT code", "energy_above_hull_meV_per_atom": 41, "magnetic_order": "none"}, "notes_on_the_results": {"notes": ["The remaining notes are on the crystal's structure and ground state.", "The crystal's relaxation began in space group Pmmm with 4 atoms in the primitive cell, and ended within 0.03 Å of the higher symmetry of space group P4/mmm."]}, "run_times": {"this_property": ["Our DFT code, r²SCAN single point with Bader charges (4 atoms, 1,452 k-points): 12 s on 4 vCPUs (AMD EPYC)."]}}